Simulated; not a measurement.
{"formula": "Rb3TbHo2O6", "space_group": "C2/m", "property": "orbital make-up of the electronic states", "method": {"name": "r²SCAN, with Löwdin's projections of the states", "program": "our DFT code", "known_error": "In our tests on 61 crystals, our DFT code and VASP agreed within 0.05 eV on a centre and 1 point on a share nine times in ten, but another choice of orbitals often changes a share by 10 to 60% of itself, and typically moves a centre by 0.1 eV, or by 0.3 for an early metal's d and 0.7 for a metal's p."}, "notes": ["Our DFT code projects the states on free atoms' orbitals, made orthogonal by Löwdin's method, and our own script averages over energy, so counts and shares are approximate.", "A shell's centre is the mean energy of the middle 80% of its filled states, over all its element's atoms, and its marks are the means around their 10% and 90% points. Its count includes its share of the bonds, so a formally empty shell has one too.", "What a shell has below the lowest energy that is counted, as in the 2s bands of N, O and F, is left out, so its count can be short.", "Energies are from the valence-band top, and states are counted down to −12 eV, or −17 for Rb 4p. A shell may have gaps between its marks, so its centre is a mean and needn't be a level. Weight in a distant band can pull a mark far out, and the centre too.", "The shares of the highest filled and the lowest empty state are means over any states that are degenerate with them. Those within 0.3 eV can differ, since a flatter band nearby can outweigh that state.", "The d shells of Tb and Ho are wide enough to take in part of the neighbours' states, so their weight in the filled states can be too high.", "These states are calculated without spin–orbit coupling, which would split Rb 4p.", "The remaining notes are on the crystal's structure and ground state.", "Tb and Ho are calculated as trivalent, with their 4f electrons held in the core, so those moments and levels are left out. Their PAW files are pslibrary's, regenerated with an added f projector that was set by agreement with VASP.", "Tb's filled 4f level can really lie above the anions' bands, and narrow the gap greatly.", "The gap in r²SCAN is usually too narrow, unless a real 4f level lies inside it."], "caution": "Some of these results are doubtful; see the notes after them.", "values": {"filled_shells": {"Rb 4p": {"electrons_per_atom": 5.9, "centre_eV": -9.99, "lower_mark_eV": -10.8, "upper_mark_eV": -9.6}, "Tb 5d": {"electrons_per_atom": 1.3, "centre_eV": -1.62, "lower_mark_eV": -2.5, "upper_mark_eV": -0.8}, "Ho 5d": {"electrons_per_atom": 1.3, "centre_eV": -1.61, "lower_mark_eV": -2.5, "upper_mark_eV": -0.8}, "O 2p": {"electrons_per_atom": 5.1, "centre_eV": -1.06, "lower_mark_eV": -2.1, "upper_mark_eV": -0.2}}, "shares_within_0.3_eV_of_the_valence_band_top_percent": {"O 2p": 95, "Ho 5d": 1, "the rest": 4}, "shares_within_0.3_eV_of_the_conduction_band_bottom_percent": {"Ho 5d": 30, "Tb 5d": 18, "O 2p": 5, "the rest": 47}, "shares_of_the_highest_filled_state_percent": {"O 2p": 98, "the rest": 2}, "shares_of_the_lowest_empty_state_percent": {"Ho 5d": 30, "Tb 5d": 18, "O 2p": 4, "the rest": 47}}, "structure": {"cell": {"a": 6.012, "b": 10.413, "c": 6.807, "beta": 107.12}, "sites": [["Rb", "2a", 0, 0, 0], ["Rb", "4g", 0, 0.3332, 0], ["Tb", "2d", 0, 0.5, 0.5], ["Ho", "4h", 0, 0.1667, 0.5], ["O", "4i", 0.222, 0, 0.6755], ["O", "8j", 0.2267, 0.3318, 0.6755]], "relaxed_in": "r²SCAN", "starting_structure": "a calculated one from the Alexandria database"}, "ground_state": {"method": "r²SCAN", "program": "our DFT code", "energy_above_hull_meV_per_atom": 2, "magnetic_order_without_4f_moments": "none"}, "notes_on_the_results": {"notes": ["The highest energy at which Rb 4p holds most of the states is −9.37 eV, and the next band begins 6.55 eV above that.", "The rest of the states lies in shells that aren't named, such as most elements' outer s, or in no orbital, as between the atoms. At the conduction-band bottom it is so large that the named shells are a poor description. Most metals' empty p shells aren't projected on, so their neighbours' counts and shares take in part of that weight."]}, "run_times": {"this_property": ["Our DFT code, r²SCAN single point with density of states (12 atoms, 100 k-points, 1,089-point k-mesh for the density of states): 33 s on 16 vCPUs (Intel Xeon)."]}}